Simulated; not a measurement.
{"formula": "TlBi2Cl7", "space_group": "P-1", "property": "large polarons", "method": {"name": "r²SCAN+rVV10, by Fröhlich's model and Feynman's solution of it, from the band masses, the Born charges and the vibrations at Γ, with the response to a field in r²SCAN", "program": "dft", "known_error": "In our tests on six simple semiconductors and halides, the electrons' coupling lay within 20% of the value that follows from measurements in five (listed by Devreese, arXiv:cond-mat/0004497) and was half of it in CuCl (whose measured phonon we took from memory), and holes, edges of d or f bands and compounds of Pb, Bi or Po weren't tested."}, "notes": ["Spin–orbit coupling is left out. Where an edge is made of the levels of Tl or Bi, other than s levels, it can change that carrier's mass severalfold, and the other values change with the mass.", "Masses are in electron masses, at the polar phonons' energy from each band edge, and α is the Fröhlich coupling. The model leaves out short-range forces, which can trap a carrier whatever its α.", "Here k is in the reciprocal vectors of the cell that is given.", "The remaining notes are on the crystal's structure and ground state.", "Without spin–orbit coupling, the gap in r²SCAN+rVV10 of a compound of Pb, Bi or Po can be far wider than the real one, as it is in PbTe and Bi₂Te₃.", "With spin–orbit coupling a gap in r²SCAN+rVV10 is usually too narrow, so it needn't be nearer the real one than the gap without."], "structure": {"cell": {"a": 6.844, "b": 8.696, "c": 10.667, "alpha": 75.38, "beta": 72.25, "gamma": 73.34}, "sites": [["Tl", "2i", 0.0748, 0.165, 0.128], ["Bi", "2i", 0.318, 0.6292, 0.1637], ["Bi", "2i", 0.4215, 0.2538, 0.53], ["Cl", "2i", 0.0874, 0.2463, 0.8026], ["Cl", "2i", 0.1738, 0.3479, 0.3612], ["Cl", "2i", 0.2556, 0.4893, 0.9865], ["Cl", "2i", 0.2775, 0.8497, 0.326], ["Cl", "2i", 0.3027, 0.9467, 0.6231], ["Cl", "2i", 0.3595, 0.8708, 0.969], ["Cl", "2i", 0.3527, 0.5462, 0.6485]], "relaxed_in": "r²SCAN+rVV10", "starting_structure": "a calculated one from the Materials Project"}, "values": {"electron_frohlich_coupling": 6.81, "electron_polaron_binding_meV": null, "electron_polaron_mass_m_e": null, "hole_frohlich_coupling": 7.49, "hole_polaron_binding_meV": null, "hole_polaron_mass_m_e": null, "mean_longitudinal_polar_phonon_meV": 22}, "ground_state": {"method": "r²SCAN+rVV10", "program": "dft", "energy_above_hull_meV_per_atom": 0, "magnetic_order": "none"}, "notes_on_the_results": {"notes": ["ε∞ is 4.25 and ε₀ is 21.8, and 1/ε∞ − 1/ε₀, as a mean over directions, is 0.188. The longitudinal polar modes that screen most lie between 11 and 32 meV.", "Electrons, at the zone-boundary point k = (0.5, 0, 0): the conductivity mass is 1.3, and α uses ⟨√m⟩² = 2.0. Summed over the polar modes, α is 6.81, and with a mean phonon of 22 meV the length √(ħ/2mω) is 9.3 Å. The polaron is bound by 172 meV, and its mass is 33. With the band's anisotropy, the coupling adds to the polaron's mass, to first order, as α = 9.10 would in a round band. By direction and band, the masses run from about 0.73 to 12 or more, so one mass stands for them only roughly. The polaron's binding and mass count as no value, since so strongly coupled a carrier may well trap itself and hop, which a large polaron's model doesn't describe. Another valley at Γ, 0.15 eV further from the gap, is left out.", "Holes, at the zone-boundary point k = (0, 0.5, 0): the conductivity mass is 1.7, and α uses ⟨√m⟩² = 2.4. Summed over the polar modes, α is 7.49, and with a mean phonon of 22 meV the length √(ħ/2mω) is 8.6 Å. The polaron is bound by 191 meV, and its mass is 75. With the band's anisotropy, the coupling adds to the polaron's mass, to first order, as α = 9.99 would in a round band. By direction and band, the masses run from about 0.90 to 13 or more, so one mass stands for them only roughly. The polaron's binding and mass count as no value, since so strongly coupled a carrier may well trap itself and hop, which a large polaron's model doesn't describe.", "Each band within 0.12 eV of an edge is calculated out to 0.4 Å⁻¹ from it, and interpolated smoothly between the calculated directions. The conductivity mass is from the carriers' mean squared speed in those bands, by Boltzmann's weights. Their kT is set to two fifths of the phonons' energy, so that a parabolic band's current would be carried at that energy.", "For the coupling and the range of masses, a band is taken as a parabola in each direction, which understates α and the polaron's mass where it flattens further out. Where it doesn't reach the phonons' energy, the parabola is fitted where it comes nearest to that, and is rough. In the coupling, a split-off band counts by its Boltzmann factor at 300 K, or is left out if it's over 0.04 eV away and flat in some direction. A polaron's mass is the conductivity mass times the factor that Feynman's whole solution gives for the ellipsoid that best fits its band."]}, "run_times": {"this_property": ["r²SCAN+rVV10 finite-difference Γ-point phonons with their ground state (20 atoms, 18 k-points): 5.3 min on 16 vCPUs (Intel Xeon).", "r²SCAN DFPT permittivity and Born charges with their ground state (20 atoms, 18 k-points, further k-points of its own for the field's response): 37 s on 16 vCPUs (AMD EPYC).", "r²SCAN+rVV10 single point with band energies, 5 runs (20 atoms, 18 k-points): from 4 s (bands at 7 k-points) to 51 s (bands at 189 k-points) on 16 vCPUs, summing to 1.9 min.", "Together these used 2.1 vCPU-hours."]}}